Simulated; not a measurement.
{"case": "Si in place of Al or In at the interface of In₀.₅Al₀.₅As on InP(001)", "method": "The results below are calculated by density functional theory, and not measured. Each follows the name of its functional. The learned potential PET-MAD relaxed 101 starting structures. From its lowest and displacements of the best, r²SCAN in our DFT code (PAW, 500 eV, Gaussian smearing of 0.1 eV) relaxed 22 to 0.02 eV/Å on a shifted 3×3 k-mesh, and gave the listed sites' values on 7×7. The cell keeps the clean superlattice's size. HSE06, also in our DFT code, ran on the whole cell at r²SCAN's structures. Its value is its difference from r²SCAN on 2×2, added to r²SCAN's. Taking that on 2×2 with another shift instead moves the energies and shifts that are given by up to 0.01 eV. Band edges are the bulk crystal's in the same functional, placed in the cell by the potential at its atoms. For the lower density, only each region's lowest site, and any undistorted rival of a distorted one, were relaxed again by r²SCAN in a wider cell, with spin where they had it and values on 4×4. The meshes leave a change of under about 0.03 eV between the densities unresolved. A site has spin only where a moment is given. Nothing has spin–orbit coupling.", "check_against_measurements": "Eight partition energies, of B, P and As between Si or Ge and SiGe and of Be and Zn at junctions on GaAs and InP, were compared with values worked out from measured concentrations, after scaling to the measured alloy where that differed. r²SCAN had the preferred side right in all eight and missed them by 0.05 eV (root mean square), and HSE06 by 0.07 eV, against 0.12 eV for guessing no preference. Arsenic was tested only against Ge, and the values on Si are means over two ordered alloys, of which that with 25% Ge gave P no preference. No measurement tested the segregation energies to the interface itself, the shifts, the offsets, any interstitial, any other dopant or host, or any other sort of junction.", "numerical_checks": "In 13 cases at such junctions, r²SCAN single points in VASP came within 0.02 eV of our DFT code's for one segregation energy each and any shift, and a finer k-mesh moved those by up to 0.02 eV. A longer search found no lower site for that energy. In eight more, with Li, Na, Cu, Br, Tl, Pb, Sc and Cd, r²SCAN in VASP came within 0.03 eV.", "limits": "This is one ordered interface at 0 K, with one dopant atom in each cell. It has no steps, dislocations, vacancies, clusters or second phases, which can dominate a real sample, and nothing tests whether so much of the dopant would dissolve.", "interface": "Calculated figures here are r²SCAN's, unless another method is named. The cell is a coherent (001) superlattice of 28 Å of InP and 31 Å of In₀.₅Al₀.₅As, in the zinc-blende structure, at r²SCAN's lattice constant of InP (a = 5.907 Å). The In₀.₅Al₀.₅As is stretched by 0.4% in the plane. The In₀.₅Al₀.₅As is an ordered stand-in for the random alloy, in which every As has two In and two Al neighbours. Its cations have the CuAu order, along an axis in the interface's plane. At both interfaces the InP ends in In, which bonds to As. The atoms and the period were relaxed in r²SCAN from the ideal lattice's sites. No intermixed or stepped interface was tried, and there are no dislocations.", "definitions": "The segregation energy is that of the cell with Si on the lowest site found at the interface, less that with it on the lowest found in one side's interior, both in place of Al or In. It is negative where the dopant prefers the interface, which reaches from about 4.0 Å under the boundary to 3.0 Å over it. The boundary is the height at which InP, below, meets In₀.₅Al₀.₅As. The energies in sites count from that lowest site at the interface. Every cell is neutral and has one dopant, so in an interior too the dopants form a sheet. Its carriers can pass to the other side, 1 to 2 nm away, so that reference isn't a bulk crystal's at a set Fermi level. The shift is the rise that the dopant gives to the bands of In₀.₅Al₀.₅As against those of InP, from the electrostatic potential at each side's deep atoms, followed along its slope to the boundary. Only one of the cell's two interfaces is doped. An offset is the edge of In₀.₅Al₀.₅As less that of InP. Sites that replace different atoms are compared at the chemical potentials that the crystals InP, InAs and AlAs set. It wasn't tried in place of P or As or as an interstitial, where it may lie lower.", "dopant_density_in_1e14_per_cm2": 1.43, "segregation_energy_eV": {"from the interior of InP": {"r2SCAN": -0.06, "HSE06": -0.06}, "from the interior of In₀.₅Al₀.₅As": {"r2SCAN": -0.27, "HSE06": -0.22}}, "band_offset_shift_eV": {"r2SCAN": null, "HSE06": null}, "lowest_site_at_the_interface": {"relaxed_in": "r2SCAN", "place": "the third atomic layer of InP", "sort": "in place of In", "height_over_the_boundary_A": -3.7, "neighbours": "4 P at 2.30 to 2.31 Å", "replaces_atom": 65}, "partition_energy_eV": {"inside In₀.₅Al₀.₅As less inside InP": {"r2SCAN": 0.21, "HSE06": 0.16}}, "band_offsets_eV": {"r2SCAN": {"clean": {"valence": 0.15, "conduction": 0.27}}, "HSE06": {"clean": {"valence": 0.19, "conduction": 0.25}}}, "at_a_lower_density_in_r2SCAN": {"dopant_density_in_1e14_per_cm2": 0.72, "segregation_energy_eV": {"from the interior of InP": -0.04, "from the interior of In₀.₅Al₀.₅As": -0.26}, "band_offset_shift_eV": null, "neighbours_at_the_interface": "4 P at 2.31 Å"}, "sites": [{"relaxed_in": "r2SCAN", "place": "the interior of InP", "sort": "in place of In", "height_over_the_boundary_A": -15.6, "neighbours": "4 P at 2.32 Å", "replaces_atom": 33, "counts_as_the_interface": false, "energy_eV": {"r2SCAN": 0.06, "HSE06": 0.06}}, {"relaxed_in": "r2SCAN", "place": "the seventh atomic layer of InP", "sort": "in place of In", "height_over_the_boundary_A": -9.7, "neighbours": "4 P at 2.32 Å", "replaces_atom": 49, "counts_as_the_interface": false, "energy_eV": {"r2SCAN": 0.05}}, {"relaxed_in": "r2SCAN", "place": "the third atomic layer of InP", "sort": "in place of In", "height_over_the_boundary_A": -3.7, "neighbours": "4 P at 2.30 to 2.31 Å", "replaces_atom": 65, "counts_as_the_interface": true, "energy_eV": {"r2SCAN": 0.0, "HSE06": 0.0}, "band_offset_shift_eV": {"r2SCAN": null, "HSE06": null}}, {"relaxed_in": "r2SCAN", "place": "the third atomic layer of InP", "sort": "in place of In", "height_over_the_boundary_A": -3.7, "neighbours": "4 P at 2.34 Å", "replaces_atom": 67, "counts_as_the_interface": true, "energy_eV": {"r2SCAN": 0.12}, "band_offset_shift_eV": {"r2SCAN": null}}, {"relaxed_in": "r2SCAN", "place": "the first atomic layer of InP", "sort": "in place of In", "height_over_the_boundary_A": -0.8, "neighbours": "2 P at 2.31 Å and 2 As at 2.43 Å", "replaces_atom": 73, "counts_as_the_interface": true, "energy_eV": {"r2SCAN": 0.1, "HSE06": 0.08}, "band_offset_shift_eV": {"r2SCAN": null, "HSE06": null}}, {"relaxed_in": "r2SCAN", "place": "the first atomic layer of InP", "sort": "in place of In", "height_over_the_boundary_A": -0.8, "neighbours": "2 P at 2.34 Å and 2 As at 2.46 Å", "replaces_atom": 75, "counts_as_the_interface": true, "energy_eV": {"r2SCAN": 0.22}, "band_offset_shift_eV": {"r2SCAN": null}}, {"relaxed_in": "r2SCAN", "place": "the interior of In₀.₅Al₀.₅As", "sort": "in place of Al", "height_over_the_boundary_A": 14.0, "neighbours": "4 As at 2.47 Å", "replaces_atom": 115, "counts_as_the_interface": false, "energy_eV": {"r2SCAN": 0.34}}, {"relaxed_in": "r2SCAN", "place": "the interior of In₀.₅Al₀.₅As", "sort": "in place of In", "height_over_the_boundary_A": 14.0, "neighbours": "4 As at 2.48 Å", "replaces_atom": 113, "counts_as_the_interface": false, "energy_eV": {"r2SCAN": 0.27, "HSE06": 0.22}}], "change_in_an_electrons_potential_energy": {"about": "In r²SCAN, with the dopant on that lowest site: the median over the other atoms in slices of 4 Å, against the deep atoms of InP.", "height_over_the_boundary_A": [-26, -22, -19, -14, -10, -6, -2, 2, 6, 10, 14, 18, 22, 26, 29], "eV": [0.08, 0.07, 0.05, 0.0, -0.07, -0.17, -0.19, -0.1, -0.07, -0.03, 0.0, 0.03, 0.05, 0.06, 0.08]}, "why_null": ["For r²SCAN's shift, HSE06's shift, the lower density's shift and a shift in sites: the doped cell has a partly filled band or bent bands, so that the shift depends on where it's read."], "structures": {"about": "Cartesian positions in Å, both relaxed in r²SCAN. The doped one has the lowest site at the interface, and began from PET-MAD's relaxed structure. Atoms count from 1.", "cell": [[8.3534, 0.0, 0.0], [0.0, 8.3534, 0.0], [0.0, 0.0, 59.0332]], "boundary_z": 28.12, "clean": ["In 0.000 0.000 0.766", "In 4.176 4.177 0.767", "In 4.176 0.000 0.718", "In 0.000 4.177 0.719", "P 2.099 0.019 2.221", "P 6.276 4.196 2.221", "P 6.253 -0.020 2.221", "P 2.077 4.157 2.221", "In 2.088 2.088 3.719", "In 6.265 6.265 3.718", "In 2.088 6.265 3.680", "In 6.264 2.088 3.680", "P 4.185 2.090 5.176", "P 0.009 6.267 5.176", "P 4.167 6.262 5.176", "P -0.010 2.085 5.176", "In 0.000 -0.001 6.655", "In 4.176 4.176 6.655", "In 4.176 -0.001 6.650", "In 0.000 4.176 6.650", "P 2.089 0.001 8.129", "P 6.266 4.178 8.129", "P 6.264 -0.003 8.129", "P 2.087 4.174 8.129", "In 2.088 2.087 9.608", "In 6.265 6.264 9.608", "In 2.088 6.264 9.604", "In 6.265 2.088 9.604", "P 4.177 2.088 11.083", "P 0.001 6.264 11.083", "P 4.176 6.264 11.083", "P -0.001 2.087 11.083", "In 0.000 -0.001 12.560", "In 4.176 4.176 12.560", "In 4.176 -0.001 12.559", "In 0.000 4.176 12.560", "P 2.088 -0.001 14.036", "P 6.265 4.176 14.036", "P 6.265 -0.001 14.036", "P 2.088 4.176 14.036", "In 2.088 2.087 15.513", "In 6.265 6.264 15.513", "In 2.088 6.264 15.513", "In 6.265 2.087 15.513", "P 4.176 2.086 16.990", "P -0.001 6.263 16.990", "P 4.177 6.265 16.990", "P 0.000 2.088 16.990", "In 0.000 -0.001 18.464", "In 4.176 4.176 18.464", "In 4.176 -0.001 18.468", "In 0.000 4.176 18.468", "P 2.086 -0.002 19.943", "P 6.263 4.175 19.943", "P 6.267 0.000 19.943", "P 2.090 4.177 19.943", "In 2.088 2.088 21.418", "In 6.264 6.264 21.417", "In 2.088 6.264 21.422", "In 6.265 2.088 21.422", "P 4.174 2.079 22.897", "P -0.003 6.255 22.897", "P 4.179 6.274 22.897", "P 0.002 2.097 22.897", "In -0.001 0.000 24.354", "In 4.176 4.176 24.354", "In 4.176 0.000 24.392", "In -0.001 4.176 24.392", "P 2.068 -0.012 25.852", "P 6.245 4.165 25.852", "P 6.284 0.011 25.852", "P 2.107 4.188 25.852", "In 2.088 2.088 27.306", "In 6.265 6.265 27.306", "In 2.088 6.265 27.354", "In 6.265 2.089 27.354", "As 4.153 1.977 28.913", "As -0.024 6.154 28.913", "As 4.200 6.378 28.913", "As 0.023 2.201 28.913", "In -0.002 0.001 30.344", "In 4.175 4.177 30.344", "Al 4.175 0.001 30.388", "Al -0.001 4.178 30.387", "As 2.166 -0.110 31.831", "As 6.343 4.067 31.831", "As 6.185 0.112 31.831", "As 2.008 4.288 31.831", "In 2.087 2.089 33.275", "In 6.264 6.266 33.275", "Al 2.087 6.266 33.315", "Al 6.264 2.090 33.315", "As 4.255 1.998 34.761", "As 0.078 6.175 34.761", "As 4.096 6.358 34.762", "As -0.080 2.182 34.761", "In -0.001 0.002 36.224", "In 4.175 4.178 36.224", "Al 4.176 0.001 36.229", "Al -0.001 4.178 36.229", "As 2.175 -0.090 37.692", "As 6.352 4.086 37.692", "As 6.176 0.093 37.692", "As 1.999 4.270 37.692", "In 2.087 2.089 39.155", "In 6.264 6.266 39.155", "Al 2.087 6.266 39.159", "Al 6.264 2.089 39.159", "As 4.264 2.000 40.622", "As 0.087 6.177 40.622", "As 4.087 6.356 40.622", "As -0.089 2.179 40.622", "In -0.001 0.001 42.087", "In 4.175 4.178 42.088", "Al 4.176 0.002 42.088", "Al -0.001 4.178 42.088", "As 2.177 -0.088 43.553", "As 6.353 4.088 43.553", "As 6.175 0.091 43.553", "As 1.998 4.267 43.553", "In 2.087 2.090 45.018", "In 6.264 6.266 45.018", "Al 2.087 6.266 45.018", "Al 6.264 2.089 45.018", "As 4.265 2.001 46.483", "As 0.089 6.177 46.483", "As 4.086 6.354 46.484", "As -0.090 2.177 46.484", "In -0.001 0.000 47.951", "In 4.176 4.177 47.951", "Al 4.176 0.001 47.947", "Al -0.001 4.177 47.947", "As 2.179 -0.087 49.414", "As 6.356 4.089 49.414", "As 6.173 0.089 49.414", "As 1.996 4.266 49.414", "In 2.088 2.089 50.882", "In 6.264 6.266 50.881", "Al 2.088 6.266 50.877", "Al 6.264 2.089 50.877", "As 4.268 2.009 52.344", "As 0.091 6.186 52.344", "As 4.085 6.345 52.344", "As -0.092 2.168 52.344", "In 0.000 0.000 53.831", "In 4.176 4.177 53.831", "Al 4.176 0.000 53.791", "Al -0.001 4.177 53.791", "As 2.198 -0.079 55.275", "As 6.375 4.098 55.275", "As 6.154 0.079 55.275", "As 1.977 4.256 55.275", "In 2.088 2.089 56.762", "In 6.265 6.265 56.762", "Al 2.088 6.265 56.719", "Al 6.265 2.088 56.719", "As 4.288 2.112 58.193", "As 0.112 6.289 58.193", "As 4.064 6.241 58.193", "As -0.112 2.065 58.193"], "doped": ["In -0.001 -0.001 0.783", "In 4.175 4.175 0.782", "In 4.175 -0.002 0.735", "In -0.001 4.175 0.735", "P 2.099 0.018 2.242", "P 6.275 4.194 2.241", "P 6.252 -0.021 2.242", "P 2.076 4.156 2.241", "In 2.087 2.087 3.743", "In 6.263 6.263 3.743", "In 2.087 6.263 3.706", "In 6.263 2.087 3.706", "P 4.184 2.090 5.206", "P 0.008 6.265 5.205", "P 4.166 6.260 5.206", "P -0.011 2.085 5.205", "In -0.002 -0.002 6.687", "In 4.175 4.175 6.691", "In 4.175 -0.002 6.684", "In -0.002 4.175 6.685", "P 2.087 0.001 8.166", "P 6.266 4.177 8.170", "P 6.263 -0.004 8.166", "P 2.085 4.173 8.170", "In 2.085 2.085 9.651", "In 6.265 6.265 9.651", "In 2.085 6.265 9.647", "In 6.265 2.085 9.647", "P 4.176 2.084 11.128", "P -0.001 6.268 11.134", "P 4.174 6.267 11.128", "P -0.003 2.083 11.134", "In -0.002 -0.001 12.624", "In 4.175 4.175 12.602", "In 4.175 -0.001 12.613", "In -0.002 4.175 12.608", "P 2.092 -0.001 14.103", "P 6.260 4.175 14.085", "P 6.258 -0.002 14.103", "P 2.090 4.175 14.085", "In 2.096 2.096 15.575", "In 6.254 6.255 15.574", "In 2.096 6.255 15.574", "In 6.254 2.096 15.575", "P 4.175 2.113 17.074", "P -0.002 6.251 17.042", "P 4.175 6.238 17.074", "P -0.001 2.100 17.042", "In -0.001 -0.001 18.492", "In 4.175 4.175 18.615", "In 4.175 -0.001 18.507", "In -0.001 4.175 18.539", "P 2.079 -0.003 19.974", "P 6.306 4.175 20.077", "P 6.272 0.000 19.974", "P 2.044 4.176 20.077", "In 2.063 2.038 21.497", "In 6.289 6.313 21.497", "In 2.064 6.312 21.502", "In 6.288 2.039 21.501", "P 4.173 2.068 22.920", "P -0.003 6.441 23.066", "P 4.178 6.284 22.920", "P 0.001 1.910 23.066", "Si -0.001 -0.001 24.361", "In 4.176 4.176 24.345", "In 4.176 0.000 24.415", "In -0.001 4.175 24.370", "P 1.886 -0.013 25.682", "P 6.251 4.165 25.819", "P 6.467 0.013 25.682", "P 2.101 4.187 25.819", "In 2.041 2.065 27.218", "In 6.312 6.288 27.217", "In 2.036 6.286 27.268", "In 6.317 2.067 27.268", "As 4.156 1.935 28.772", "As -0.028 6.157 28.875", "As 4.198 6.418 28.772", "As 0.028 2.196 28.875", "In 0.000 0.000 30.307", "In 4.177 4.177 30.189", "Al 4.177 0.000 30.303", "Al 0.000 4.177 30.341", "As 2.180 -0.109 31.767", "As 6.318 4.064 31.742", "As 6.173 0.109 31.767", "As 2.035 4.290 31.742", "In 2.097 2.098 33.205", "In 6.256 6.256 33.205", "Al 2.097 6.260 33.246", "Al 6.256 2.094 33.246", "As 4.256 1.999 34.705", "As 0.079 6.169 34.687", "As 4.097 6.355 34.705", "As -0.080 2.185 34.687", "In 0.000 0.000 36.153", "In 4.177 4.177 36.173", "Al 4.177 0.001 36.174", "Al 0.000 4.177 36.166", "As 2.172 -0.091 37.634", "As 6.356 4.086 37.638", "As 6.181 0.093 37.634", "As 1.997 4.268 37.638", "In 2.086 2.087 39.104", "In 6.267 6.267 39.104", "Al 2.087 6.266 39.108", "Al 6.266 2.089 39.109", "As 4.264 1.999 40.575", "As 0.088 6.177 40.578", "As 4.088 6.356 40.574", "As -0.089 2.178 40.578", "In 0.000 0.001 42.049", "In 4.176 4.177 42.045", "Al 4.176 0.001 42.046", "Al 0.000 4.177 42.047", "As 2.178 -0.089 43.517", "As 6.353 4.088 43.516", "As 6.175 0.090 43.517", "As 1.999 4.266 43.516", "In 2.088 2.089 44.987", "In 6.264 6.265 44.987", "Al 2.088 6.265 44.986", "Al 6.264 2.089 44.986", "As 4.266 2.000 46.457", "As 0.089 6.177 46.456", "As 4.087 6.353 46.457", "As -0.090 2.177 46.456", "In 0.000 0.000 47.929", "In 4.176 4.177 47.929", "Al 4.176 0.000 47.925", "Al -0.001 4.177 47.924", "As 2.179 -0.088 49.396", "As 6.356 4.088 49.397", "As 6.173 0.087 49.396", "As 1.996 4.264 49.396", "In 2.088 2.088 50.869", "In 6.264 6.265 50.869", "Al 2.088 6.265 50.864", "Al 6.264 2.088 50.864", "As 4.268 2.008 52.336", "As 0.091 6.185 52.337", "As 4.084 6.343 52.336", "As -0.092 2.167 52.336", "In -0.001 -0.001 53.828", "In 4.176 4.176 53.828", "Al 4.176 -0.001 53.787", "Al -0.001 4.176 53.787", "As 2.198 -0.080 55.276", "As 6.375 4.097 55.277", "As 6.154 0.077 55.276", "As 1.977 4.254 55.276", "In 2.087 2.087 56.768", "In 6.264 6.264 56.768", "Al 2.087 6.264 56.725", "Al 6.264 2.087 56.725", "As 4.288 2.110 58.204", "As 0.111 6.287 58.204", "As 4.064 6.240 58.204", "As -0.113 2.063 58.204"]}, "run_times": ["r²SCAN relaxation in our DFT code, 23 runs (160 atoms): 196 to 795 s each on 16 vCPUs (AMD EPYC).", "search of the dopant's sites with the learned potential PET-MAD (160 atoms): 205 s on 16 vCPUs (AMD EPYC).", "r²SCAN single point in our DFT code, 12 runs (2 to 160 atoms): 5 to 138 s each on 16 vCPUs (AMD EPYC).", "r²SCAN single point in our DFT code, 17 runs (160 atoms): 229 to 823 s each on 32 vCPUs (AMD EPYC, Intel Xeon).", "r²SCAN relaxation in our DFT code, 8 runs (160 to 320 atoms): 171 to 666 s each on 32 vCPUs (AMD EPYC).", "r²SCAN single point in our DFT code, 8 runs (160 to 320 atoms): 404 to 1,304 s each on 60 vCPUs (AMD EPYC, Intel Xeon).", "HSE06 single point in our DFT code, 10 runs (160 atoms): 152 to 215 s each on 32 vCPUs (AMD EPYC).", "r²SCAN band edges of a bulk crystal in our DFT code, 4 runs (2 to 8 atoms): 5 to 17 s each on 16 vCPUs (AMD EPYC).", "HSE06 band edges of a bulk crystal in our DFT code, 2 runs (2 to 8 atoms): 9 to 32 s each on 16 vCPUs (AMD EPYC)."]}